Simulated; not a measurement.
{"film": "amorphous In–Ga oxide (In:Ga = 3:1)", "defect": "one added H", "method": "Plane-wave PAW DFT in VASP 6.6.1, with the potentials In_d, Ga_d_GW, Zn, O and H, at 450 eV, in a periodic amorphous cell of about 72 metal atoms, made self-consistent at the one k-point (¼, ¼, ¼). Each run begins with a rough one in PBEsol, which in a charged cell gives a BRMIX warning, as it starts from neutral atoms. Every run is a single point at a structure that r²SCAN relaxed in our DFT code, in a cell that a learned potential had quenched. A defect's structure is a minimum from a search about one site. It needn't be the lowest there, nor its charge the stable one. The cell has one defect for about 100 O, and a uniform background cancels any charge. Its O are matched to the perfect film's by the least movement, which also names any vacant site, and a distance from the defect is from the nearest of that site and its H. r²SCAN and LAK are meta-GGAs, and HSE06 is a screened hybrid. A shift is a core electron's binding energy, as XPS sees it, less its element's mean in the perfect cell. An initial-state shift has no hole, and is that of the depth of r²SCAN's 1s level, for the metals too. A shift with the hole comes from the cost in total energy of taking an electron from one atom's O 1s, In 3d, Ga 2p or Zn 2p shell and out of the cell, while the valence electrons relax, without spin, and the atoms and the other core electrons are held. That cost less the 1s level's depth is set against its mean over eight O, or two atoms of that metal, drawn at random from the perfect cell, and the difference is added to the initial-state shift. A defect's cell is aligned with the perfect one on the levels of the half of the atoms that lie furthest from the defect. The atoms described are any hydroxyl's O, the nearest metal to any H on metal and, where electrons are trapped, the nearby metal or pair of metals whose spheres gain most s electrons in r²SCAN. Beside an H, those must also match the metals that hold the electrons in our DFT code. If that leaves no O or no metal, the most changed one is added, which is that within 4 Å whose 1s level the defect moves most, up or down. In, Ga and Zn count as bonded to O within 2.65, 2.35 and 2.5 Å, and to H within 2.45, 2.2 and 2.25, and H to O within 1.3.", "film's_making": "The film is modelled by 8 cubic, periodic and stoichiometric cells of 180 atoms, with no surface and no hydrogen of their own. A learned potential cooled each from a melt, at 10 K/ps from 1,900 to 700 K, at no pressure. r²SCAN relaxed the cells to zero pressure, though a cube keeps a shear stress of about 1 GPa, and aged them: it put a vacancy (neutral, and +2) or a proton at each O, or a hydride beside each metal atom, relaxed, undid that and relaxed again, and kept any form that was over 0.04 eV lower with no O–O or metal–metal bond. A wider search can still find lower ones. A sputtered or ALD film isn't made so, and its structure may differ.", "known_errors": "An initial-state shift can have the wrong sign beside a defect: in our first 450 or so defects, r²SCAN's hole added 0.4 to 1.0 eV at a hydroxyl, and took 0.3 to 1.0 eV from a metal with trapped electrons, 0.2 ± 0.1 from a hydride's metal and 0.1 ± 0.2 from an O beside a vacancy. Beside a charged defect that was alone, with no free carriers, the shifts would be roughly 0.2 eV higher for each positive charge and lower for each negative one, which can be 100% of them, and that isn't added. The few drawn atoms leave the zero of the shifts with a hole unsure by about 0.04 eV, or 8% of a shift of 0.5 eV. In five defects' cells, a cutoff of 600 eV or four k-points moved r²SCAN's shifts by at most 0.01 eV, or 2% of their mean size. Between gases, such shifts were within about 5% of those of PySCF with all electrons, though each metal had only two or three gases. No larger cell was tried, and no second code has repeated a film.", "lab_check": "Against hydroxyls' measured O 1s shifts in eight crystalline hydroxides and oxyhydroxides, r²SCAN's were 14% (0.16 eV) off on average, mostly too small, which passes our bar of 25%. LAK's and HSE06's were 12% off. In amorphous InGaZnO₄, ZnGa₂O₄ and ZnAl₂O₄, seven separations of O 1s from a metal's line, less the same in that metal's own oxide, were 92% (0.23 eV) off in r²SCAN, which misses that bar, though the sources themselves scatter by 0.1 to 0.3 eV. The shifts of metal–metal bonds in GaSe and InSe had the right sign and were 33% too small, but are too few for a test. No shift at a vacancy or a hydride was checked.", "series": "XPS shifts: added H atoms in amorphous In–Ga oxide (In:Ga = 3:1)", "cell": {"name": "cell 4, site 170", "atoms_with_no_defect": "In54 Ga18 O108", "side_Å": 13.26, "film's_density_g/cm³": 6.51}, "charge": "−1", "hydrogen_is": "a hydroxyl", "atoms_within_4_Å_of_the_defect_or_described_below,_by_their_numbers_in_this_cell,_xyz_in_Å": "H 180: 0.00 0.00 0.00; O 160: 0.82 -0.54 0.12; O 76: -1.25 1.04 -0.41; O 170: -1.43 -1.55 1.17; In 42: 1.82 0.24 1.96; In 12: -0.02 -2.69 0.07; In 27: -0.66 0.68 -2.53; In 3: 2.62 0.16 -0.90; In 38: -0.78 2.53 1.14; In 20: -2.85 -0.10 0.65; O 116: 1.28 1.38 -2.26; O 166: 2.40 1.80 0.42; O 77: 0.46 1.61 2.78; O 113: -1.03 -1.39 -3.12; O 93: -2.32 1.51 2.24; O 81: 3.37 -0.87 0.89; O 98: 1.40 -1.51 3.09; O 165: 2.58 -1.18 -2.59; In 43: 1.15 3.36 -1.55; In 5: 0.95 -2.76 -2.56; O 123: -2.65 1.03 -2.77", "about_this_form": ["In r²SCAN this form's highest filled level lies over the conduction edge or within 0.3 eV of it, so in a larger cell the band may take its electrons.", "Its H is bonded as at charge +1, and metals nearby trap the two further electrons. Except in Ga-rich films with no In, such forms nearly always lie over their site's form at +1 in HSE06, even with the Fermi level at the conduction edge."], "atoms": [{"line": "O 1s of atom 160", "is": "a hydroxyl's O", "neighbours_(and_how_many_O_each_metal_has)": "In at 2.18 Å (6 O), In at 2.23 Å (6 O), In at 2.30 Å (5 O); H at 0.994 Å", "from_the_defect_Å": 0.99, "in_the_perfect_film": "In at 2.11 Å (5 O), In at 2.17 Å (5 O), In at 2.19 Å (6 O), In at 2.28 Å (6 O)", "moved_from_there_Å": 1.26, "initial-state_shift_in_r²SCAN_eV": 0.54, "of_which_the_change_from_the_perfect_film_eV": 0.42, "shift_with_the_hole_eV": {"r²SCAN": 0.86, "LAK": 0.94, "HSE06": 0.8}}, {"line": "In 3d of atom 5", "is": "a metal with a share of the trapped electrons", "neighbours": "O at 2.06, 2.16, 2.27 and 2.47 Å; nearest metal In at 2.80 Å", "from_the_defect_Å": 3.88, "in_the_perfect_film": "O at 2.08, 2.16, 2.28, 2.29, 2.30 and 2.34 Å; nearest metal In at 3.08 Å", "moved_from_there_Å": 0.1, "s_electrons_gained_in_r²SCAN": 0.2, "initial-state_shift_in_r²SCAN_eV": 0.14, "of_which_the_change_from_the_perfect_film_eV": -0.15, "shift_with_the_hole_eV": {"r²SCAN": -0.8, "LAK": -0.86, "HSE06": -0.95}}, {"line": "In 3d of atom 12", "is": "a metal with a share of the trapped electrons", "neighbours": "O at 2.10, 2.12, 2.21, 2.30 and 2.40 Å; nearest metal In at 2.80 Å", "from_the_defect_Å": 2.69, "in_the_perfect_film": "O at 2.06, 2.06, 2.11, 2.14 and 2.33 Å; nearest metal In at 3.08 Å", "moved_from_there_Å": 0.33, "s_electrons_gained_in_r²SCAN": 0.06, "initial-state_shift_in_r²SCAN_eV": -0.12, "of_which_the_change_from_the_perfect_film_eV": 0.2, "shift_with_the_hole_eV": {"r²SCAN": -0.81, "LAK": -0.91, "HSE06": -0.96}}], "other_atoms_within_4_Å": {"columns": "the atom (and its neighbours), its distance from the defect in Å, its initial-state shift in r²SCAN, and the change in that from the perfect film, in eV", "rows": ["O 76 (In4) 1.68 0.06 0.15", "O 170 (In3) 2.41 -0.78 -0.21", "In 42 (6 O, was 5 O) 2.69 -0.34 -0.38", "In 27 (5 O) 2.70 0.54 0.50", "In 3 (6 O) 2.77 -0.09 -0.07", "In 38 (6 O) 2.88 -0.07 0.30", "In 20 (6 O) 2.93 -0.47 0.02", "O 116 (In4) 2.94 0.60 0.19", "O 166 (In3) 3.03 -0.41 -0.35", "O 77 (In3Ga) 3.24 0.27 0.12", "O 113 (In3Ga) 3.56 0.33 0.16", "O 93 (In4) 3.56 -0.09 0.13", "O 81 (In4) 3.59 -0.13 -0.25", "O 98 (In3) 3.71 -0.33 -0.29", "O 165 (In3Ga) 3.84 0.45 0.34", "In 43 (5 O) 3.87 0.28 0.07", "O 123 (In2Ga) 3.97 0.02 0.19"]}, "initial-state_shifts_in_r²SCAN_of_the_cell's_107_O_other_than_a_hydroxyl's": {"mean_change_from_the_perfect_film_of_the_11_within_4_Å_eV": 0.02, "greatest_eV": {"here": 0.8, "at_the_same_sites_in_the_perfect_film": 0.73}, "number_over_+0.8_eV": {"here": 0, "at_the_same_sites_in_the_perfect_film": 0}}, "rough_addition_to_the_shifts_beside_the_defect_if_it_were_alone,_with_no_background_or_free_carriers,_as_a_point_charge_in_the_film's_calculated_static_permittivity_eV": -0.17, "mean_seconds_for_one_hole_on_16_vCPUs,_with_the_last_two_starting_from_r²SCAN's_orbitals": {"the start in PBEsol": 274, "r²SCAN": 458, "LAK": 778, "HSE06": 2856}, "run_times": ["r²SCAN ground state, with core levels and field gradients, in VASP, 2 runs (180 to 181 atoms): 552 to 812 s each on 16 vCPUs (AMD EPYC, Intel Xeon).", "single points with a core hole in r²SCAN, then LAK, then HSE06, in VASP, 3 runs (181 atoms): 3,979 to 5,107 s each on 16 vCPUs (AMD EPYC).", "LAK ground state, with core levels and field gradients, in VASP (181 atoms): 886 s on 16 vCPUs (AMD EPYC).", "HSE06 ground state, with core levels and field gradients, in VASP (181 atoms): 2,454 s on 16 vCPUs (AMD EPYC)."]}